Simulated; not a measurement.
{"formula": "Fe5Zn4", "space_group": "I4/mmm", "property": "optical response and colour of a metal", "method": {"name": "r²SCAN", "program": "dft", "known_error": "In our tests on 21 metals, its reflectance near 633 nm missed the measured one by 4 percentage points in the median, but by 19 to 28 in copper, TiN and AuAl₂, and in an earlier test by 38 in VN."}, "notes": ["The spectrum is that of independent particles, without local fields or spin–orbit coupling. The free electrons' damping isn't calculated, but taken as 0.1 eV. The transitions between bands are smeared by 0.1 eV, and their lifetimes, which would smooth peaks and dips, are left out.", "A reflectance is a flat surface's at normal incidence, and the colour is that of its mirror reflection in daylight. They and ε are means over polarisations. The film is free-standing and has that mean ε, and the sunlight is AM1.5G. The sphere is far smaller than the wavelength, and a value for a range is a mean over photon energy.", "These are the figures of the magnetic order that is given, and can change much with that order. The plasma energy and colour can be far off if the moments are false.", "The lowest plasmon is taken as the first energy at which ε₁ rises through zero with an ε₂ under 2, or under 5 if that zero is sharp. The strongest peak of energy loss can lie far higher. Over 8 eV ε₁ often grazes zero, so the plasmon can be many eV wide, and another zero could have counted. Its energy hasn't been tested against measurement.", "The remaining notes are on the crystal's structure and ground state.", "r²SCAN puts the magnetic metals Cr, Fe and Co too low in energy beside many of their compounds, so one that has been made can seem unstable, most of all where that element is among its competing phases.", "r²SCAN can give a metal moments that are too large, or that the real one lacks, and can choose the wrong order."], "structure": {"cell": {"a": 7.882, "c": 3.624}, "sites": [["Fe", "2a", 0, 0, 0], ["Fe", "8h", 0.3343, 0.3343, 0], ["Zn", "8i", 0.328, 0, 0]], "relaxed_in": "r²SCAN", "starting_structure": "a calculated one from the Alexandria database"}, "values": {"unscreened_plasma_energy_of_free_electrons_eV": 5.66, "least_unscreened_plasma_energy_over_polarisations_eV": 5.58, "polarisation_of_plasmon_and_onset": "none, as they are those of the mean ε", "lowest_plasmon_eV": 15.29, "interband_onset_eV": null, "reflectance_percent": {"450 nm": 52, "550 nm": 56, "633 nm": 62, "650 nm": 63}, "permittivity_at_633_nm": {"ε1": -8.2, "ε2": 16}, "interband_ε2": {"0.5 eV": 81, "0.75 eV": 44, "1 eV": 31, "1.25 eV": 25, "1.5 eV": 21, "2 eV": 15, "3 eV": 11, "5 eV": 7.5}, "plasmonic_quality_−ε1/ε2_at_633_nm": 0.52, "colour_CIELAB": {"L*": 80, "a*": 3, "b*": 5, "C*": 6}, "sunlight_absorbed_by_an_opaque_piece_percent": 34, "daylight_through_a_10_nm_film_percent": 30, "width_of_hyperbolic_range_eV": 0.0, "absorption_of_a_small_sphere_in_water_um2_per_um3": {"400 to 700 nm": 20, "700 to 1350 nm": 4.7}, "mean_interband_ε2_from_800_to_2500_nm": 36}, "ground_state": {"method": "r²SCAN", "program": "dft", "energy_above_hull_meV_per_atom": 34, "magnetic_order": "ferromagnetic"}, "notes_on_the_results": {"notes": ["The free electrons' plasma energy is 5.66 eV (5.6 across c and 5.8 along c). With the transitions between bands, the lowest plasmon lies at 15.29 eV, where the mean ε₁ rises through zero and ε₂, with the free electrons' part, is 1.1.", "The mean ε₂ of the transitions between bands is already over 1 at 0.3 eV, the lowest energy that is looked at, so no onset is given. A clear window, in which it stays under 1 just above the plasmon, is looked for only where the plasmon lies under 5 eV.", "At 633 nm, depending on the polarisation, it reflects 63% across c and 61% along c, a contrast of 2 points.", "The absorption of a small sphere of it in water has no strong, clear peak between 0.5 and 5 eV, but rises to 64 μm² per μm³ by 5 eV. The sphere's plasmon needs ε₁ near −3.5 and a small ε₂.", "From 5.12 eV to 5.20 eV, ε₁ is negative for one polarisation and positive for another. But to count as hyperbolic it has to be larger in size than ε₂ in both, and no such range is 0.05 eV wide. Within that stretch it comes nearest at 5.16 eV, where ε is −0.95 + 7.6i across c and 0.06 + 7.7i along c."]}, "run_times": {"this_property": ["r²SCAN single point with independent-particle optics (9 atoms, 1,029 k-points, 136 bands, k·p interpolation between the k-points, spin-polarised): 1.9 min on 16 vCPUs (AMD EPYC)."]}}